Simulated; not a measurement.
{"layers_of": "H", "formula": "H", "series": "Only the coverage changes.", "face": "C54-TiSi₂(111)", "about": "Part of a network of reactions for the thermal atomic layer deposition of TiSi2 on itself. The slab was cut from the crystal at rev-vdW-DF2's lattice (a = 4.805, b = 8.267, c = 8.541 Å), and is 6.9 Å thick, with its lowest 42% of atoms held and Si outermost. In rev-vdW-DF2 it had the lowest surface energy of 26 endings of 9 low-index faces that aren't polar, each in its smallest cell, at chemical potentials midway between those of the film's equilibria with its two neighbouring solids. In rev-vdW-DF2's tests of this slab with Cl, CO and an adatom, a finer k-mesh than the energies' moved an energy of adsorption by up to 0.01 eV (1.1%), a wider cell (where the site was the same) by 0.006 eV (0.5%), and more held layers by 0.04 eV (3.5%), where the percentages are of those energies' mean size. The film is taken to be this form of the crystal, though it may grow in another, or be amorphous.", "method": "Plane-wave PAW DFT in our DFT code. rev-vdW-DF2 made the structures and vibrations, from starts that learned potentials proposed, and r²SCAN+rVV10, optB88-vdW and RPBE are single points on those structures. optB88-vdW is close kin to rev-vdW-DF2, so their agreement shows little. RPBE has no dispersion, so it binds large fragments too weakly, to the slab and to each other. A star marks what is adsorbed. Energies are electronic, with no zero-point energy unless they say so. PET-MAD ran with D3 dispersion. The slab is Ti24Si48, with its lowest 30 atoms held, in a cell of 1.36 nm² by 22.5 Å, with a dipole correction. Its k-mesh is 2×2 shifted for structures and 3×3 for energies, which are extrapolated from a Gaussian smearing of 0.2 eV. Each energy had a search for lower electronic states. rev-vdW-DF2's also tested for a magnet, and the other methods have spin only where it found one. Each layer is the lowest that was found with every copy whole and touching the slab, and with no atom of the slab over about 1.8 Å from its site. It has to repeat with the cell, so an order that doesn't fit is missed. Copies may not come within bonding distance, of about 1.25 single bonds, except by metal, Si or B atoms, or as bare P. Nothing here tests a layer against breaking up, or against a compound of the film.", "known_errors": ["Against 9 binding energies of H, O and small molecules on Ru, Rh and Ir, derived from measurements, the mean absolute error was 0.33 eV (29% of the mean size) in rev-vdW-DF2, 0.49 (43%) in r²SCAN+rVV10, 0.33 (29%) in optB88-vdW and 0.29 (25%) in RPBE. In rev-vdW-DF2, all of them were too strong. RPBE's error is mostly that of NH₃ and two alkanes, which it binds too weakly or not at all. In rev-vdW-DF2, 7 differences between them of over 0.2 eV (0.61 on average) were 25% off, and 100% had the right sign. So rev-vdW-DF2 missed our pass mark (0.2 eV and 25%, with differences under 50% off and 85% right in sign). Trends between faces are barely tested. No measured case had a halogen, a precursor or a large ligand, or was on Mo or a compound.", "Against the 7 densest layers seen in vacuum on Ru and Rh, the mean absolute error was 0.10 of a layer (17% of the mean size) in rev-vdW-DF2, 0.14 (23%) in r²SCAN+rVV10, 0.10 (17%) in optB88-vdW and 0.08 (14%) in RPBE. Ours end where one more molecule binds by under 30 kT, partly at assumed temperatures, and Cl's and Br's were 56% and 31% too dense in rev-vdW-DF2, though slow sticking may limit the measured ones. Against 2 measured falls of binding with coverage on Ru, the mean absolute error was 0.18 eV (41% of the mean size) in rev-vdW-DF2, 0.15 (34%) in r²SCAN+rVV10, 0.18 (40%) in optB88-vdW and 0.07 (16%) in RPBE. So rev-vdW-DF2 met our pass mark (20% in the layers, and 0.2 eV and 50% in the falls). No measured case was of a large ligand, or on Mo or a compound.", "For 42 random fragments and faces, a search twice as long from another seed differed by 0.010 eV a copy on average over 216 counts (4% of their mean change with coverage), and 0.24 at worst, where no atom of the slab had moved by over 0.8 Å. Where one had, it was 0.037 eV a copy on average over 69 counts (11% of their mean change with coverage), and 0.23 at worst.", "In 54 random cases with no spin in the narrower cells, VASP's r²SCAN+rVV10 gave the changes in a copy's mean energy with coverage within 0.011 eV of this program's on average (2.4% of their mean size), and 0.05 eV at worst."], "search": "At each count the learned potential PET-MAD began 64 to 128 relaxations, of ordered and random arrangements and of changes to the lowest. Another learned potential also ranked the lowest, with short anneals. DFT relaxed up to 4 of each count, and a lower one may exist.", "reaction": "½ H2(g) → H*", "how_to_read": "A further copy's energy is the mean for those added since the row before. Structures have z from the clean slab's highest atom. Only the last listed copy vibrates, with everything else still, and it needn't be a typical one.", "clean_face_in_rev-vdW-DF2": {"sides_Å": [[11.89, 0.0], [-3.26, 11.46]], "repeats_of_its_smallest_cell": 6, "work_function_eV": 4.68, "highest_atoms_Å": "Si 5.89 2.70 -2.36; Si -0.05 2.70 -2.36; Si 8.77 6.52 -2.36; Si 2.82 6.52 -2.36; Si 5.70 10.34 -2.36; Si -0.24 10.34 -2.36; Ti 1.99 1.18 -1.77; Ti 7.94 1.18 -1.77; Ti 4.87 5.00 -1.77; Ti -1.08 5.00 -1.77; Ti 1.80 8.82 -1.77; Ti 7.74 8.82 -1.77; Ti 4.92 0.45 -1.00; Ti 10.87 0.45 -1.00; Ti 7.80 4.27 -1.00; Ti 1.86 4.27 -1.00; Ti 4.73 8.09 -1.00; Ti -1.21 8.09 -1.00; Si 3.81 2.75 -0.64; Si 9.75 2.75 -0.64; Si 6.68 6.57 -0.64; Si 0.74 6.57 -0.64; Si 3.61 10.39 -0.64; Si -2.33 10.39 -0.64; Si 6.14 2.61 0.00; Si 0.20 2.61 0.00; Si 9.02 6.43 0.00; Si 3.07 6.43 0.00; Si 5.95 10.25 0.00; Si 0.01 10.25 0.00"}, "layers": [{"copies": 1, "per_nm²": 0.7, "each_further_copy_eV": {"rev-vdW-DF2": -0.26, "r²SCAN+rVV10": -0.31, "optB88-vdW": -0.25, "RPBE": -0.13, "range": "0.18 eV, 76% of their mean size (0.06 eV without RPBE)", "signs": "agree"}, "in_rev-vdW-DF2": {"copies_by_their_bonds": {"H to 1 Si and 1 Ti": 1}, "bonds_to_the_slab_Å": {"H–Si": "1.64", "H–Ti": "1.93"}, "mean_bader_charge_e": -0.6, "work_function_eV": 4.67, "largest_move_of_a_slab_atom_Å": 0.07, "the_last_copy's_wavenumbers_cm-1": "496 1014 1398", "structure_Å": "H 5.75 7.33 0.51"}}, {"copies": 6, "per_nm²": 4.4, "each_further_copy_eV": {"rev-vdW-DF2": -0.23, "r²SCAN+rVV10": -0.29, "optB88-vdW": -0.22, "RPBE": -0.1, "range": "0.19 eV, 90% of their mean size (0.07 eV without RPBE)", "signs": "agree"}, "mean_of_all_copies_eV": {"rev-vdW-DF2": -0.24, "r²SCAN+rVV10": -0.29, "optB88-vdW": -0.22, "RPBE": -0.1}, "in_rev-vdW-DF2": {"copies_by_their_bonds": {"H to 1 Si and 1 Ti": 6}, "bonds_to_the_slab_Å": {"H–Si": "1.63", "H–Ti": "1.93 to 1.94"}, "to_the_nearest_other_copy_Å": "4.78", "mean_bader_charge_e": -0.6, "work_function_eV": 4.59, "largest_move_of_a_slab_atom_Å": 0.14, "the_last_copy's_wavenumbers_cm-1": "490 1011 1420", "structure_Å": "H 2.67 11.16 0.50; H 2.86 3.52 0.50; H 8.61 11.16 0.50; H -0.21 7.34 0.50; H 5.74 7.34 0.50; H 8.80 3.52 0.50"}}, {"copies": 9, "per_nm²": 6.6, "mean_of_all_copies_eV": {"rev-vdW-DF2": -0.19, "r²SCAN+rVV10": -0.23, "optB88-vdW": -0.19, "RPBE": -0.07}, "in_rev-vdW-DF2": {"copies_by_their_bonds": {"H to 1 Si and 1 Ti": 7, "H to 1 Si": 2}, "bonds_to_the_slab_Å": {"H–Si": "1.50 to 1.66", "H–Ti": "1.91 to 1.97"}, "to_the_nearest_other_copy_Å": "2.32 to 3.96", "mean_bader_charge_e": -0.62, "work_function_eV": 4.66, "largest_move_of_a_slab_atom_Å": 1.18, "the_last_copy_is_bonded": "H to 1 Si", "the_last_copy's_wavenumbers_cm-1": "460 691 2013", "structure_Å": "H 2.94 3.47 0.49; H 8.91 11.25 0.35; H 0.60 11.08 0.55; H 6.36 11.28 0.43; H 1.36 9.14 1.73; H 5.70 7.23 0.50; H -0.73 9.19 0.58; H 3.03 11.24 0.44; H 6.94 9.37 1.66"}}, {"copies": 12, "per_nm²": 8.8, "mean_of_all_copies_eV": {"rev-vdW-DF2": -0.16, "r²SCAN+rVV10": -0.19, "optB88-vdW": -0.14, "RPBE": -0.03}, "in_rev-vdW-DF2": {"copies_by_their_bonds": {"H to 1 Si and 1 Ti": 9, "H to 1 Si": 2, "H to 1 Si and 2 Ti": 1}, "bonds_to_the_slab_Å": {"H–Si": "1.50 to 1.79", "H–Ti": "1.90 to 2.01"}, "to_the_nearest_other_copy_Å": "2.15 to 3.15", "mean_bader_charge_e": -0.61, "work_function_eV": 4.54, "largest_move_of_a_slab_atom_Å": 1.21, "the_last_copy_is_bonded": "H to 1 Si and 2 Ti", "the_last_copy's_wavenumbers_cm-1": "781 840 1195", "structure_Å": "H 6.69 11.40 0.68; H 1.64 1.51 1.68; H 0.46 11.27 0.46; H 0.80 3.42 0.53; H 0.89 9.33 1.70; H 3.15 3.59 0.42; H 2.82 11.15 0.49; H -0.28 7.23 0.49; H 11.42 1.51 0.61; H 5.69 7.14 0.49; H 9.00 3.51 0.39; H 6.17 4.94 -0.26"}}, {"copies": 15, "per_nm²": 11.0, "mean_of_all_copies_eV": {"rev-vdW-DF2": -0.14, "r²SCAN+rVV10": -0.18, "optB88-vdW": -0.12, "RPBE": -0.01}, "in_rev-vdW-DF2": {"copies_by_their_bonds": {"H to 1 Si and 1 Ti": 13, "H to 1 Si": 2}, "bonds_to_the_slab_Å": {"H–Si": "1.50 to 1.72", "H–Ti": "1.80 to 1.96"}, "to_the_nearest_other_copy_Å": "2.19 to 3.54", "mean_bader_charge_e": -0.6, "work_function_eV": 4.42, "largest_move_of_a_slab_atom_Å": 1.17, "the_last_copy_is_bonded": "H to 1 Si and 1 Ti", "the_last_copy's_wavenumbers_cm-1": "579 1016 1457", "structure_Å": "H 6.61 11.42 0.66; H 1.41 1.80 1.79; H 0.66 11.08 0.60; H 0.71 3.64 0.43; H 1.30 9.12 1.75; H 3.14 3.59 0.41; H 2.88 11.13 0.49; H -0.28 7.09 0.45; H -0.54 1.70 0.48; H 5.72 7.18 0.51; H 9.15 3.59 0.34; H 6.75 3.80 0.61; H 8.77 10.98 0.36; H -0.77 9.31 0.53; H 2.20 0.80 -0.07"}}, {"copies": 18, "per_nm²": 13.2, "mean_of_all_copies_eV": {"rev-vdW-DF2": -0.19, "r²SCAN+rVV10": -0.22, "optB88-vdW": -0.2, "RPBE": -0.07}, "in_rev-vdW-DF2": {"copies_by_their_bonds": {"H to 1 Si and 1 Ti": 12, "H to 1 Si": 6}, "bonds_to_the_slab_Å": {"H–Si": "1.50 to 1.65", "H–Ti": "1.91 to 2.00"}, "to_the_nearest_other_copy_Å": "2.29 to 2.39", "mean_bader_charge_e": -0.64, "work_function_eV": 4.65, "largest_move_of_a_slab_atom_Å": 1.23, "the_last_copy_is_bonded": "H to 1 Si and 1 Ti", "the_last_copy's_wavenumbers_cm-1": "673 942 1371", "structure_Å": "H 1.64 1.42 1.65; H -1.44 5.26 1.72; H 3.94 5.53 1.64; H 6.64 11.07 0.56; H 8.36 5.36 0.59; H 9.76 7.26 0.61; H 3.63 7.52 0.50; H 0.70 11.08 0.57; H 5.47 1.51 0.59; H 7.59 1.46 1.68; H 6.83 3.44 0.59; H -0.62 9.14 0.61; H 5.27 9.17 0.56; H 1.52 9.12 1.66; H 7.38 9.10 1.67; H 0.81 3.36 0.54; H 11.39 1.43 0.59; H 3.10 3.40 0.40"}}, {"copies": 19, "per_nm²": 13.9, "mean_of_all_copies_eV": {"rev-vdW-DF2": -0.19, "r²SCAN+rVV10": -0.22, "optB88-vdW": -0.19, "RPBE": -0.07}, "in_rev-vdW-DF2": {"copies_by_their_bonds": {"H to 1 Si and 1 Ti": 13, "H to 1 Si": 6}, "bonds_to_the_slab_Å": {"H–Si": "1.50 to 1.67", "H–Ti": "1.86 to 2.00"}, "to_the_nearest_other_copy_Å": "2.24 to 2.39", "mean_bader_charge_e": -0.63, "work_function_eV": 4.65, "largest_move_of_a_slab_atom_Å": 1.23, "the_last_copy_is_bonded": "H to 1 Si and 1 Ti", "the_last_copy's_wavenumbers_cm-1": "667 1270 1346", "structure_Å": "H 1.63 1.43 1.65; H -1.42 5.27 1.70; H 3.69 5.48 1.83; H 6.65 11.07 0.56; H 8.36 5.37 0.59; H 9.76 7.26 0.60; H 3.82 7.34 0.53; H 0.70 11.09 0.57; H 5.47 1.53 0.59; H 7.60 1.44 1.67; H 6.88 3.43 0.61; H -0.63 9.15 0.60; H 5.28 9.18 0.56; H 1.51 9.13 1.67; H 7.40 9.10 1.66; H 0.80 3.37 0.53; H 11.38 1.44 0.59; H 3.06 3.46 0.35; H 4.93 4.92 0.05"}}, {"copies": 24, "per_nm²": 17.6, "mean_of_all_copies_eV": {"rev-vdW-DF2": -0.17, "r²SCAN+rVV10": -0.2, "optB88-vdW": -0.17, "RPBE": -0.04}, "in_rev-vdW-DF2": {"copies_by_their_bonds": {"H to 1 Si and 1 Ti": 13, "H to 1 Si": 8, "H to 2 Ti": 2, "H to 1 Si and 2 Ti": 1}, "bonds_to_the_slab_Å": {"H–Si": "1.50 to 1.83", "H–Ti": "1.81 to 2.02"}, "to_the_nearest_other_copy_Å": "1.88 to 2.40", "mean_bader_charge_e": -0.61, "work_function_eV": 4.68, "largest_move_of_a_slab_atom_Å": 1.41, "the_last_copy_is_bonded": "H to 1 Si and 1 Ti", "the_last_copy's_wavenumbers_cm-1": "662 1070 1659", "structure_Å": "H 5.24 9.34 0.51; H 11.43 1.50 0.57; H 7.36 9.25 1.66; H 7.72 1.34 1.59; H 9.08 8.66 -0.46; H 9.02 3.30 0.41; H 5.92 7.12 0.43; H 1.67 1.33 1.69; H 1.04 3.35 0.66; H 5.59 1.17 0.68; H 6.76 3.30 0.58; H -1.99 7.24 0.65; H 3.62 7.46 0.50; H -2.04 10.38 0.91; H -0.06 4.41 -0.42; H 3.22 0.95 -0.45; H 1.70 8.93 1.61; H -1.37 5.21 1.70; H 8.41 5.44 0.58; H 0.86 10.90 0.63; H 3.81 5.45 1.62; H 4.02 2.78 0.87; H 6.59 11.22 0.50; H -0.44 8.86 0.69"}}, {"copies": 30, "per_nm²": 22.0, "mean_of_all_copies_eV": {"rev-vdW-DF2": -0.16, "r²SCAN+rVV10": -0.2, "optB88-vdW": -0.16, "RPBE": -0.03}, "in_rev-vdW-DF2": {"copies_by_their_bonds": {"H to 1 Si and 1 Ti": 13, "H to 1 Si": 11, "H to 1 Si and 2 Ti": 6}, "bonds_to_the_slab_Å": {"H–Si": "1.50 to 1.89", "H–Ti": "1.86 to 2.04"}, "to_the_nearest_other_copy_Å": "1.96 to 2.37", "mean_bader_charge_e": -0.6, "work_function_eV": 4.73, "largest_move_of_a_slab_atom_Å": 1.31, "the_last_copy_is_bonded": "H to 1 Si and 1 Ti", "the_last_copy's_wavenumbers_cm-1": "736 917 1567", "structure_Å": "H 3.75 7.06 0.60; H 6.04 4.86 -0.48; H 5.46 8.99 0.66; H 4.58 5.09 1.61; H 8.33 5.28 0.57; H 3.07 8.66 -0.49; H 3.83 10.43 0.84; H 7.56 9.07 1.64; H 9.73 7.19 0.58; H 8.99 8.68 -0.46; H 6.82 3.32 0.60; H 2.48 4.97 0.64; H 6.69 11.04 0.60; H 4.01 2.79 0.84; H 1.55 8.99 1.65; H 0.98 6.64 0.86; H 9.21 1.10 -0.48; H -1.45 5.22 1.67; H -2.10 10.44 0.86; H 7.69 1.36 1.63; H 0.72 10.94 0.59; H 0.18 4.88 -0.44; H 5.59 1.21 0.64; H -0.54 8.86 0.64; H 1.73 1.36 1.63; H 0.89 3.32 0.58; H -0.36 1.24 0.62; H 3.24 1.04 -0.48; H 9.95 2.82 0.89; H 5.97 7.01 0.37"}}, {"copies": 32, "per_nm²": 23.5, "mean_of_all_copies_eV": {"rev-vdW-DF2": -0.14, "r²SCAN+rVV10": -0.18, "optB88-vdW": -0.14, "RPBE": 0.0}, "in_rev-vdW-DF2": {"copies_by_their_bonds": {"H to 1 Si and 1 Ti": 15, "H to 1 Si": 11, "H to 1 Si and 2 Ti": 4, "H to 2 Ti": 2}, "bonds_to_the_slab_Å": {"H–Si": "1.49 to 1.83", "H–Ti": "1.78 to 2.07"}, "to_the_nearest_other_copy_Å": "1.74 to 2.37", "copies_under_a_slab_atom": 2, "mean_bader_charge_e": -0.6, "work_function_eV": 4.61, "largest_move_of_a_slab_atom_Å": 1.59, "the_last_copy_is_bonded": "H to 1 Si and 1 Ti", "the_last_copy's_wavenumbers_cm-1": "748 1023 1511", "structure_Å": "H 3.70 7.03 0.58; H 5.99 4.87 -0.44; H 6.01 9.52 1.38; H 4.56 5.10 1.61; H 8.41 5.45 0.50; H 2.74 8.28 -0.51; H 4.30 9.42 0.37; H 8.32 9.78 1.85; H 9.77 7.48 0.54; H 9.29 9.01 -0.51; H 6.84 3.29 0.61; H 2.48 4.93 0.61; H 6.98 11.48 0.69; H 4.06 2.75 0.85; H 1.65 9.02 1.61; H 1.09 6.67 0.90; H 9.20 1.03 -0.52; H -1.48 5.57 1.77; H -1.72 10.62 0.91; H 7.75 1.34 1.61; H 0.80 10.98 0.57; H 0.36 5.03 -0.53; H 5.62 1.16 0.69; H -0.43 8.88 0.60; H 1.74 1.50 1.62; H 0.94 3.44 0.51; H -0.35 1.48 0.55; H 3.32 1.03 -0.53; H 9.70 2.85 0.84; H 5.88 7.18 0.34; H 7.57 8.47 0.03; H 10.64 4.46 -0.15"}}], "denser_layers": "The search stopped at our limit of 24 copies a nm². The last rows may lie past any real saturation.", "unevenness": "In rev-vdW-DF2 these counts lie above patches of a thinner and a denser layer: 9 (0.21 eV a cell), 12 (0.58 eV a cell), 15 (0.90 eV a cell). Either the copies gather into islands, or the denser layer rebuilds the face, or the cell or the search missed a lower arrangement.", "whether_the_methods_agree_on_further_copies": {"margin_eV": 0.05, "on_each_member's_sign": {"agree": 2, "disagree": 0}, "on_each_pair's_order": {"agree": 0, "disagree": 0, "too_close_to_tell": 1}}, "doubts": ["Some of these results are doubtful; see the notes after them."], "notes_on_the_results": {"doubts": ["With 9, 12, 15, 18, 19, 24, 30, 32 in the cell, atoms of the slab move by up to 1.6 Å, which the listed structures don't show. So those energies include a lifting of atoms or a rebuilding of the face, which wasn't searched for itself. They can lie several eV a cell above the lowest, so no further copy's energy is listed between such a row and the next."]}, "run_times": ["a search for a fragment's layers with the learned potential PET-MAD (104 atoms): 2,263 s on 16 vCPUs (AMD EPYC).", "anneals by molecular dynamics, and relaxations with a learned potential, and not DFT, 10 runs (73 to 104 atoms): 81 to 123 s each on one shared H100.", "relaxations with a learned potential, and not DFT, 10 runs (73 to 104 atoms): 1 to 2 s each on one shared H100.", "rev-vdW-DF2 relaxation of a slab in our DFT code, 41 runs (72 to 104 atoms): 25 to 91 s each on 16 vCPUs (AMD EPYC).", "rev-vdW-DF2 single point on a slab in our DFT code, with a search for lower electronic states, 12 runs (72 to 104 atoms): 15 to 286 s each on 16 vCPUs (AMD EPYC).", "r²SCAN+rVV10 single point on a slab in our DFT code, with a search for lower electronic states, 11 runs (72 to 104 atoms): 68 to 190 s each on 16 vCPUs (AMD EPYC).", "optB88-vdW single point on a slab in our DFT code, with a search for lower electronic states, 11 runs (72 to 104 atoms): 23 to 40 s each on 16 vCPUs (AMD EPYC).", "RPBE single point on a slab in our DFT code, with a search for lower electronic states, 11 runs (72 to 104 atoms): 20 to 37 s each on 16 vCPUs (AMD EPYC).", "rev-vdW-DF2 force constants of an adsorbate by finite differences in our DFT code, 10 runs (73 to 104 atoms): 47 to 73 s each on 16 vCPUs (AMD EPYC)."]}